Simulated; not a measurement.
{"formula": "W2Se3S", "space_group": "P-6m2", "property": "point defect", "of": {"defect": "S vacancy"}, "method": {"name": "r²SCAN+rVV10 supercell at one k-point, searched from several starting structures in PBEsol, corrected for its size, and set against HSE06's band edges", "program": "VASP 6.6.1, with our DFT code for the band edges and the permittivity, and pydefect 0.10.1 for the correction", "known_error": "Seven anion vacancies' levels were 0.6 eV from measured ones on average; formation energies were 0.5 eV off for Schottky and Frenkel pairs, nearly all in halides, and a like calculation of neutral oxygen vacancies was 0.8 eV off."}, "caution": "Some of these results are doubtful; see the notes after them.", "values": {"host_band_gap_eV": 0.92, "stable_charges": [0, -1], "transition_levels": [{"charges": "0/-1", "above_valence_band_eV": 0.81, "below_conduction_band_eV": 0.11}], "formation_energy_with_fermi_level_at_valence_band_top_eV": {"0": 2.39, "-1": 3.2, "-2": 4.52}, "formation_energy_with_fermi_level_in_mid_gap_eV": 2.39, "growth_for_these_energies": {"favours_the_defect": "most", "chemical_potentials_from_elements_at_0_K_eV": {"S": -1.38}, "in_equilibrium_with": ["the phases into which the crystal would decompose, in its place", "elemental W", "solid WSe₂ from the Materials Project"]}, "opposite_growth": {"chemical_potentials_from_elements_at_0_K_eV": {"S": -0.45}, "in_equilibrium_with": ["the phases into which the crystal would decompose, in its place", "elemental Se", "solid WS₂ from the Materials Project"], "adds_to_formation_energy_eV": 0.92}, "unpaired_electrons": {"0": 0, "-1": 1}}, "structure": {"cell": {"a": 3.265, "c": 25.983}, "sites": [["W", "1a", 0, 0, 0], ["W", "1b", 0, 0, 0.5], ["W", "2h", "1/3", "2/3", 0.2543], ["Se", "2g", 0, 0, 0.1897], ["Se", "2g", 0, 0, 0.3188], ["Se", "2h", "1/3", "2/3", 0.0646], ["S", "2h", "1/3", "2/3", 0.441]], "relaxed_in": "r²SCAN+rVV10", "starting_structure": "a calculated one from the Alexandria database"}, "ground_state": {"method": "r²SCAN+rVV10", "program": "our DFT code", "energy_above_hull_meV_per_atom": 10, "magnetic_order": "none"}, "notes_on_the_results": {"notes": ["Charges from +2 to −2 were calculated, in a supercell of 108 atoms whose images lie 9.8 Å apart. There, at one mean-value k-point, away from Γ, VASP relaxed nine defect structures with PBEsol, and then, with r²SCAN+rVV10, the best at each charge that the defect held. A relaxation stops, often at its first step in the second functional, once it is predicted to gain under 4 meV more in the first or 8 meV in the second, and that gain is counted. One that runs out of steps may have up to 50 meV left. The size correction (after Kumagai and Oba) uses a static permittivity taken as 6.2 to 14.4 by axis. In our DFT code's perturbation theory with r²SCAN a polar vibration is too near zero in frequency to fix the permittivity, and that vibration is taken as real and very soft.", "Aligned by the mean electrostatic potential, HSE06's valence-band top lies 0.20 eV below r²SCAN+rVV10's, and its conduction-band bottom 0.09 eV above r²SCAN+rVV10's, whose gap is 0.64 eV with the supercell's settings. These values leave out spin–orbit coupling, which narrows the ground state's gap by 0.07 eV. Unless it is said below, a deep level stays put while those edges move, so its depth changes by that edge's shift.", "At a charge of 0, its 3 nearest W (at first 2.43 Å away) move about 0.05 Å inwards. At a charge of −1, with one unpaired electron and 56% of the atoms' spin on one W, its 3 nearest W (at first 2.43 Å away) move by under 0.05 Å on average.", "These energies put the crystal 10 meV per atom above its competing phases of other formulas, which is within the functional's error, so it is taken as level with them, which narrows the chemical potentials' range or fixes them.", "At a charge of −2, where it isn't stable, the last carriers may be the band's own, which only so small a cell holds near the defect. The level (0/−1) lies so near the conduction-band bottom that the charge −1 may not be stable.", "The remaining notes are on the crystal's structure and ground state.", "At its size, the gap in r²SCAN+rVV10 is typically 20 to 40% too narrow, by our tests, and can be under half the real one."]}, "run_times": {"this_property": ["Our DFT code, r²SCAN single point, 2 runs (12 atoms): 10 s (49 k-points) and 23 s (288 k-points) on 4 vCPUs (AMD EPYC).", "Our DFT code, r²SCAN single point with band energies (12 atoms, 200 k-points, bands at 79 k-points): 15 s on 16 vCPUs (AMD EPYC).", "Our DFT code, r²SCAN single point with band energies, 2 runs (12 atoms): 16 s (200 k-points, bands at 25 k-points) and 19 s (162 k-points, bands at 4 k-points) on 4 vCPUs (AMD EPYC).", "Our DFT code, HSE06 single point with band energies (12 atoms, 128 k-points, bands at 2 k-points): 1.8 min on 16 vCPUs (AMD EPYC).", "Our DFT code, HSE06 single point (12 atoms, 128 k-points): 78 s on 16 vCPUs (AMD EPYC).", "Our DFT code, r²SCAN DFPT Γ-point phonons, permittivity and Born charges with their ground state (12 atoms, 288 k-points, 288-point k-mesh for the density and further k-points of its own for the field's response): 2.3 min on 16 vCPUs (AMD EPYC).", "pydefect, finite-size charge corrections, 9 runs: 2 to 4 s each on 4 vCPUs (AMD EPYC), summing to 25 s.", "Its runs, timed or not, include those on the perfect crystal, and any on an element, but not those behind its hull of competing phases."]}}